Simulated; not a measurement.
{"formula": "MgCoNiSn", "space_group": "F-43m", "property": "magnetocrystalline anisotropy and orbital moments", "method": {"name": "r²SCAN with spin–orbit coupling, by second variation with a local stand-in for r²SCAN's exchange–correlation kernel in the spins' response", "program": "dft", "known_error": "We haven't tested its orbital moments against measurements."}, "notes": ["These values belong to the calculated collinear order, which may well not be the real one, and another order would have others.", "Orbital moments are means over a site's atoms, within atomic spheres, in second variation, and positive where parallel to the atom's spin.", "The finest k-mesh has 729 points, with 45 empty bands and a smearing of 0.1 eV.", "The remaining notes are on the crystal's structure and ground state.", "r²SCAN puts the magnetic metals Cr, Fe and Co too low in energy beside many of their compounds, so one that has been made can seem unstable, most of all where that element is among its competing phases.", "r²SCAN can give a metal moments that are too large, or that the real one lacks, and can choose the wrong order."], "caution": "The crystal's structure or ground state is in some doubt; see the notes after the results.", "values": {"anisotropy_constant_MJ_per_m3": null, "spin_magnetisation_T": 0.29, "orbital_moments_μB": {"spins along a": {"Co": 0.056, "Ni": 0.013}}}, "structure": {"cell": {"a": 6.132}, "sites": [["Mg", "4a", 0, 0, 0], ["Co", "4c", 0.25, 0.25, 0.25], ["Ni", "4d", 0.75, 0.75, 0.75], ["Sn", "4b", 0.5, 0.5, 0.5]], "relaxed_in": "r²SCAN", "starting_structure": "a calculated one from the Open Quantum Materials Database"}, "ground_state": {"method": "r²SCAN", "program": "dft", "energy_above_hull_meV_per_atom": 80, "magnetic_order": "ferromagnetic", "kind_of_order_is_decided_in_this_method": false}, "notes_on_the_results": {"notes": ["Spin–orbit coupling is added to the collinear state by second variation. In r²SCAN the spin moments within atomic spheres are Mg −0.03, Co 1.37, Ni 0.28 μB.", "The crystal and its order are cubic, so to second order in the coupling no direction is favoured. The fourth-order constant that is left isn't calculated. In a metal it is usually some hundredths of a MJ/m³, but can be much more where an atom has a large orbital moment.", "The remaining notes are on the crystal's structure and ground state.", "The magnetic order is undecided, since the lowest states are too close to rank with confidence."]}, "run_times": {"this_property": ["r²SCAN single point with force-theorem magnetic anisotropy (4 atoms, 9×9×9 k-mesh, spin-polarised): 33 s on 4 vCPUs (Intel Xeon)."]}}